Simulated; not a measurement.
{"formula": "SrPtF6", "space_group": "R-3m", "property": "large polarons", "method": {"name": "r²SCAN, by Fröhlich's model and Feynman's solution of it, from the band masses, the Born charges and the vibrations at Γ", "program": "dft", "known_error": "In our tests on six simple semiconductors and halides, the electrons' coupling lay within 20% of the value that follows from measurements in five (listed by Devreese, arXiv:cond-mat/0004497) and was half of it in CuCl (whose measured phonon we took from memory), and holes, edges of d or f bands and compounds of Pb, Bi or Po weren't tested."}, "notes": ["Spin–orbit coupling is left out. Where an edge is made of the levels of Pt, other than s levels, it can change that carrier's mass severalfold, and the other values change with the mass.", "Masses are in electron masses, at the polar phonons' energy from each band edge, and α is the Fröhlich coupling. The model leaves out short-range forces, which can trap a carrier whatever its α.", "Here k is in the reciprocal vectors of the cell that is given.", "The remaining notes are on the crystal's structure and ground state.", "In our tests on compounds of Rh, Ir, Pd, Pt or Au with oxygen or a halogen, the gap in r²SCAN was typically 30 to 50% narrower than HSE06's, which may itself be too wide.", "With spin–orbit coupling a gap in r²SCAN is usually too narrow, so it needn't be nearer the real one than the gap without."], "caution": "Some of these results are doubtful; see the notes after them.", "values": {"electron_frohlich_coupling": null, "electron_polaron_binding_meV": null, "electron_polaron_mass_m_e": null, "hole_frohlich_coupling": null, "hole_polaron_binding_meV": null, "hole_polaron_mass_m_e": null, "mean_longitudinal_polar_phonon_meV": null}, "structure": {"cell": {"a": 7.232, "c": 7.043}, "sites": [["Sr", "3a", 0, 0, 0], ["Pt", "3b", 0, 0, 0.5], ["F", "18h", 0.119, 0.881, 0.6764]], "relaxed_in": "r²SCAN", "starting_structure": "a calculated one from the Alexandria database"}, "ground_state": {"method": "r²SCAN", "program": "dft", "energy_above_hull_meV_per_atom": 9, "magnetic_order": "none"}, "notes_on_the_results": {"notes": ["A vibration at Γ is imaginary, at 66i cm⁻¹, so the crystal would distort. That vibration's kinetic energy is 100% F.", "ε∞ is 2.71. What follows is for the undistorted crystal, and leaves out any vibration that stays imaginary with the long wave's own field. By the others, 1/ε∞ − 1/ε₀, as a mean over directions, is 0.257. The longitudinal polar modes that screen most lie between 18 and 77 meV. One mean stands for them only roughly. Of all this, only ε∞ counts as a value.", "Electrons, at Γ: the conductivity mass is 1.6, and α uses ⟨√m⟩² = 2.7, over 2 bands. Summed over the polar modes, α is 9.54, and with a mean phonon of 30 meV the length √(ħ/2mω) is 6.9 Å. The polaron is bound by 377 meV, and its mass is 160. The bands' mixing, which is left out, would make the polaron heavier. By direction and band, the masses run from about 0.81 to 41 or more, so one mass stands for them only roughly. The polaron's binding and mass are unsure, since so strongly coupled a carrier may well trap itself and hop, which a large polaron's model doesn't describe. None of these numbers for the electrons counts as a value, since the crystal would distort, and since in r²SCAN another valley at a point near k = (0, 0.54, 0.27), or a flat stretch of the band, lies within 0.05 eV of their edge, and the model leaves that out.", "Holes, at the zone-boundary point k = (0.5, 0.5, 0): the conductivity mass is 6.4, and α uses ⟨√m⟩² = 7.1. Summed over the polar modes, α is 14.96, and with a mean phonon of 31 meV the length √(ħ/2mω) is 4.2 Å. The polaron is bound by 815 meV, and its mass is 11000. With the band's anisotropy, the coupling is taken to add to the polaron's mass as α = 17.82 would in a round band. By direction and band, the masses run from about 3.6 to 17 or more, so one mass stands for them only roughly. The polaron's binding and mass are unsure, since so strongly coupled a carrier may well trap itself and hop, which a large polaron's model doesn't describe. None of these numbers for the holes counts as a value, since the crystal would distort.", "The remaining notes are on the crystal's structure and ground state.", "The crystal lies 9 meV per atom above another structure of this formula, one from our own calculations in space group R-3."]}, "run_times": {"this_property": ["r²SCAN DFPT Γ-point phonons, permittivity and Born charges with their ground state (8 atoms, 100 k-points, further k-points of its own for the field's response): 15 s on 16 vCPUs (AMD EPYC).", "r²SCAN single point with band energies, 4 runs (8 atoms, 100 k-points): from 3 s (bands at 26 k-points) to 9 s (bands at 105 k-points) on 4 vCPUs, summing to 23 s.", "Together these used 5.5 vCPU-minutes."]}}